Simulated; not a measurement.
{"formula": "Ca2LaAgF8", "space_group": "I4/mmm", "property": "electric field gradients and quadrupole couplings", "method": {"name": "r²SCAN", "program": "dft", "known_error": "In our tests on 74 crystals, 83 quadrupole couplings of various elements lay typically 10% from the measured ones, and within 25% four times in five, though small ones can be far off."}, "notes": ["The gradients are for atoms at rest. Vzz is the tensor's principal value of largest size. A coupling is the size of eQVzz/h, for the isotope's tabulated quadrupole moment Q (Stone, IAEA, INDC(NDS)-0833, 2021).", "The remaining notes are on the crystal's structure and ground state.", "r²SCAN puts Cu's and Ag's filled d levels too high, so such a compound's gap is typically 1 to 2 eV too narrow, and can close."], "caution": "Some of these results are doubtful; see the notes after them.", "structure": {"cell": {"a": 5.569, "c": 11.314}, "sites": [["Ag", "2a", 0, 0, 0], ["Ca", "4d", 0, 0.5, 0.25], ["La", "2b", 0, 0, 0.5], ["F", "16m", 0.2421, 0.2421, 0.3681]], "relaxed_in": "r²SCAN", "starting_structure": "a calculated one, made by putting other elements into a structure from the Materials Project or the Crystallography Open Database and relaxing it with the learned potential PET-OMat"}, "values": {"sites": {"Ag": {"Vzz_1e21_V_per_m2": -1.4, "asymmetry": 0.0}, "Ca": {"Vzz_1e21_V_per_m2": 0.62, "asymmetry": 0.0, "isotope": "43Ca", "quadrupole_coupling_size_MHz": 0.614, "highest_NQR_line_MHz": 0.132}, "La": {"Vzz_1e21_V_per_m2": -8.98, "asymmetry": 0.0, "Vzz_axis": "along c", "isotope": "139La", "quadrupole_coupling_size_MHz": 44.7, "highest_NQR_line_MHz": 9.58}, "F": {"Vzz_1e21_V_per_m2": -0.22, "asymmetry": 0.91}}}, "ground_state": {"method": "r²SCAN", "program": "dft", "energy_above_hull_meV_per_atom": 38, "magnetic_order": "none"}, "notes_on_the_results": {"notes": ["Where the asymmetry is near 1, Vzz's sign and axis say little."]}, "run_times": {"this_property": ["r²SCAN single point with electric field gradients (12 atoms, 245 k-points): 9 s on 4 vCPUs (AMD EPYC)."]}}